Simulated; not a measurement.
{"formula": "Fe2Ni8Cu", "space_group": "C2/m", "property": "relaxed structure and formation energy", "method": {"name": "r²SCAN", "program": "dft", "known_error": "On magnetic metals in our tests, it missed measured formation enthalpies by 0.08 eV per atom and volumes by 2% on average. Its competing phases and elements may have used any of our builds. Put on one zero, their energies agreed within 0.13 meV per atom in nine of ten, but about one magnetic run in fifty ended in another state."}, "notes": ["A learned potential took the relaxation's first steps, and DFT finished it. No distortion of lower symmetry was looked for, except any that an order of spins or orbitals brings, so the crystal may be unstable against one.", "The hull is built from a list of measured and predicted phases of these elements, in the same method. Most of those were relaxed by a learned potential and then loosely by DFT, which in a few left the potential's cell as it was.", "In our tests the cohesive energies of 22 transition metals missed by 0.4 eV per atom on average, and a compound carries its elements' errors in proportion.", "The states at the Fermi level are averaged over about 0.1 eV.", "A label such as Ni1 counts that element's sites, in the structure's order.", "The formation energy is relative to ferromagnetic bcc Fe, ferromagnetic fcc Ni and fcc Cu.", "Our list of phases has no other structure of this formula, so none was compared.", "r²SCAN puts the magnetic metals Cr, Fe and Co too low in energy beside many of their compounds, so one that has been made can seem unstable, most of all where that element is among its competing phases. In our tests, the formation energies of CoSb, Co₂P, Zr₂Co, HfCo₂, FeGe, FeSi and Cr₃Si lay about 0.1 to 0.2 eV per atom above measured ones, but those of Pt's alloys with Cr or Fe (CrPt₃, FePt, FePt₃ and Fe₃Pt) lay about as far below.", "r²SCAN can give a metal moments that are too large, or that the real one lacks, and can choose the wrong order."], "structure": {"cell": {"a": 12.669, "b": 3.53, "c": 5.504, "beta": 104.67}, "sites": [["Fe", "4i", 0.3609, 0, 0.8145], ["Ni", "4i", 0.0895, 0, 0.4558], ["Ni", "4i", 0.1818, 0, 0.9046], ["Ni", "4i", 0.2715, 0, 0.3635], ["Ni", "4i", 0.4537, 0, 0.2715], ["Cu", "2a", 0, 0, 0]], "relaxed_in": "r²SCAN", "before_relaxation": {"source": "a calculated one from the Alexandria database", "space_group": "C2/m", "cell": {"a": 12.763, "b": 3.56, "c": 5.574, "beta": 104.99}, "sites": [["Fe", "4i", 0.3606, 0, 0.814], ["Ni", "4i", 0.0898, 0, 0.4554], ["Ni", "4i", 0.1817, 0, 0.9061], ["Ni", "4i", 0.2711, 0, 0.3633], ["Ni", "4i", 0.4542, 0, 0.2712], ["Cu", "2a", 0, 0, 0]]}}, "values": {"formation_energy_eV_per_atom": -0.04, "energy_above_hull_meV_per_atom": 55, "cohesive_energy_eV_per_atom": 4.63, "band_gap_eV": 0.0, "states_at_fermi_level_per_eV_per_atom": 0.85, "unenhanced_sommerfeld_coefficient_mJ_per_K2_per_mol_of_atoms": 2.0, "density_g_per_cm3": 8.99, "volume_Å3_per_atom": 10.82, "magnetic_order": "ferromagnetic", "kind_of_order_is_decided_in_this_method": true, "net_moment_μB_per_formula_unit": 11.29, "dimensions_of_bonding": 3, "is_polar": false, "nearest_neighbours_Å": {"Fe–Ni": 2.44, "Ni–Ni": 2.44, "Ni–Cu": 2.48}, "neighbours": {"Fe": "10 Ni at 2.44 to 2.51 Å and 2 Cu at 2.52 Å [cuboctahedron]", "Ni1": "9 Ni at 2.44 to 2.51 Å, 1 Cu at 2.48 Å and 2 Fe at 2.49 Å [cuboctahedron]", "Ni2": "3 Fe (1 at 2.44 and 2 at 2.49 Å), 8 Ni at 2.45 to 2.51 Å and 1 Cu at 2.49 Å [cuboctahedron]", "Ni3": "3 Fe (1 at 2.45 and 2 at 2.46 Å) and 9 Ni at 2.47 to 2.51 Å [cuboctahedron]", "Ni4": "8 Ni (2 at 2.47, 2 at 2.48 and 4 at 2.49 Å), 2 Cu at 2.48 Å and 2 Fe at 2.49 and 2.51 Å [cuboctahedron]", "Cu": "8 Ni (6 at 2.48 and 2 at 2.49 Å) and 4 Fe at 2.52 Å [cuboctahedron]"}, "shortest_distances_of_other_pairs_Å": {"Fe–Fe": 3.53, "Cu–Cu": 3.53}, "lowest_mixture_of_other_formulas": [{"formula": "FeNi3", "space_group": "Pm-3m", "share_of_atoms": 0.582, "formation_energy_eV_per_atom": -0.13, "structure_is_from": "the Materials Project"}, {"formula": "FeNi8", "space_group": "I4/mmm", "share_of_atoms": 0.327, "formation_energy_eV_per_atom": -0.06, "structure_is_from": "Alexandria"}, {"formula": "Cu", "share_of_atoms": 0.091}], "energy_above_that_mixture_meV_per_atom": 55}, "run_times": {"relaxation_and_ground_state": ["The learned potential PET-OMat, first guess at the structure, which DFT may not use (11 atoms): 9 s on 4 vCPUs (AMD EPYC).", "r²SCAN single point, 2 runs (11 atoms): 16 s (80 k-points, spin-polarised) and 18 s (392 k-points, light settings) on 4 vCPUs (AMD EPYC).", "r²SCAN single point, 21 runs (spin-polarised): from 13 s (11 atoms, 392 k-points, light settings) to 65 s (44 atoms, 135 k-points, light settings) on 16 vCPUs, summing to 12 min.", "r²SCAN relaxation, 3 runs (spin-polarised): from 24 s (11 atoms, 360 k-points, 5 steps) to 87 s (22 atoms, 168 k-points, 5 steps) on 16 vCPUs, summing to 2.4 min.", "r²SCAN single point with band energies, 2 runs (11 atoms, 800 k-points, bands at 241 k-points, spin-polarised): 41 to 45 s each on 16 vCPUs (AMD EPYC).", "Together these used 4.3 vCPU-hours."]}}